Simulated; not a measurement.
{"series": "Adatoms on one layer of pseudomorphic Ir on Cu(111)", "what_changes": "the adatom", "about": "These values are gathered from the members' own records, and the series may have further members that aren't given here. A pair of members is compared in the methods that have both. The methods disagree on it if two put it in opposite orders, each by more than any stated margin, and it's otherwise too close to tell if one is within that margin. Signs are counted likewise. A percentage is null where the mean size is within the margin. Agreement between methods doesn't show that they're right.", "quantities": [{"quantity": "barrier for hopping, in the easiest direction, in eV", "methods_and_checks": ["Plane-wave PAW in the DFT code. Sites and paths were searched on a learned potential that was corrected to each member's first method, and were converged in every semilocal one, while any hybrid's values are single points. A barrier for hopping is the highest saddle on the lowest route that was found from the adatom's lowest site to a copy of it, less that site's energy. On flat faces, mostly of metals, r²SCAN+rVV10's barriers have a median error of 26% against 87 measurements, which misses our mark of 20%. No strained, capped, alloyed or partly covered metal was among them."], "members": [{"member": "Co", "note": "Its own record lists a doubt. In r²SCAN+rVV10 its slab has a lower, reconstructed top layer, from which any adsorption energy counts.", "r²SCAN+rVV10": 0.268, "PBEsol": 0.328, "RPBE": 0.26}, {"member": "Cu", "note": "Its own record lists a doubt. In r²SCAN+rVV10 its slab has a lower, reconstructed top layer, from which any adsorption energy counts.", "r²SCAN+rVV10": 0.335, "PBEsol": 0.164, "RPBE": 0.11}, {"member": "Mo", "note": "In r²SCAN+rVV10 its slab has a lower, reconstructed top layer, from which any adsorption energy counts.", "r²SCAN+rVV10": 0.431, "PBEsol": 0.543, "RPBE": 0.512}, {"member": "Ru", "note": "Its own record lists a doubt.", "r²SCAN+rVV10": 0.316, "PBEsol": 0.487, "RPBE": 0.394}, {"member": "W", "note": "Its own record lists a doubt, and the adatom is only metastable on the surface. In r²SCAN+rVV10 its slab has a lower, reconstructed top layer, from which any adsorption energy counts.", "r²SCAN+rVV10": 0.469, "PBEsol": 0.554, "RPBE": 0.524}, {"member": "Ir", "note": "In r²SCAN+rVV10 its slab has a lower, reconstructed top layer, from which any adsorption energy counts.", "r²SCAN+rVV10": 0.261, "PBEsol": 0.528, "RPBE": 0.379}], "agreement": {"margin": 0.02, "all methods": {"on_each_member's_sign": {"agree": 6, "disagree": 0}, "on_each_pair's_order": {"agree": 8, "disagree": 3, "too_close_to_tell": 4}}, "PBEsol against r²SCAN+rVV10": {"on_each_member's_sign": {"agree": 6, "disagree": 0}, "on_each_pair's_order": {"agree": 8, "disagree": 3, "too_close_to_tell": 4}, "mean_difference": 0.0873, "mean_absolute_difference_as_percent_of_the_mean_size": 41.6, "mean_absolute_difference_in_changes_between_members_as_percent_of_their_mean_size": 164.7}, "RPBE against r²SCAN+rVV10": {"on_each_member's_sign": {"agree": 6, "disagree": 0}, "on_each_pair's_order": {"agree": 9, "disagree": 2, "too_close_to_tell": 4}, "mean_difference": 0.0165, "mean_absolute_difference_as_percent_of_the_mean_size": 27.2, "mean_absolute_difference_in_changes_between_members_as_percent_of_their_mean_size": 129.5}}}, {"quantity": "adsorption energy, in eV", "methods_and_checks": ["Plane-wave PAW in the DFT code. Sites and paths were searched on a learned potential that was corrected to each member's first method, and were converged in every semilocal one, while any hybrid's values are single points. An adsorption energy is from the clean slab and the free atom, and is negative where the atom binds. Against 26 measured adsorption energies of metal atoms, nearly all on metals, r²SCAN+rVV10's median error is 26% (0.53 eV; always guessing the measured median gives 15%), and it binds too strongly in 21. That misses our mark of 10%."], "members": [{"member": "Co", "note": "Its own record lists a doubt. In r²SCAN+rVV10 its slab has a lower, reconstructed top layer, from which any adsorption energy counts.", "r²SCAN+rVV10": -3.999, "PBEsol": -4.603, "RPBE": -3.405}, {"member": "Cu", "note": "Its own record lists a doubt. In r²SCAN+rVV10 its slab has a lower, reconstructed top layer, from which any adsorption energy counts.", "r²SCAN+rVV10": -3.649, "PBEsol": -3.358, "RPBE": -2.55}, {"member": "Mo", "note": "In r²SCAN+rVV10 its slab has a lower, reconstructed top layer, from which any adsorption energy counts.", "r²SCAN+rVV10": -4.737, "PBEsol": -5.859, "RPBE": -4.707}, {"member": "Ru", "note": "Its own record lists a doubt.", "r²SCAN+rVV10": -5.125, "PBEsol": -5.919, "RPBE": -4.515}, {"member": "W", "note": "Its own record lists a doubt, and the adatom is only metastable on the surface. In r²SCAN+rVV10 its slab has a lower, reconstructed top layer, from which any adsorption energy counts.", "r²SCAN+rVV10": -6.463, "PBEsol": -7.285, "RPBE": -6.112}, {"member": "Ir", "note": "In r²SCAN+rVV10 its slab has a lower, reconstructed top layer, from which any adsorption energy counts.", "r²SCAN+rVV10": -5.605, "PBEsol": -6.321, "RPBE": -4.884}], "agreement": {"margin": 0.02, "all methods": {"on_each_member's_sign": {"agree": 6, "disagree": 0}, "on_each_pair's_order": {"agree": 14, "disagree": 1}}, "PBEsol against r²SCAN+rVV10": {"on_each_member's_sign": {"agree": 6, "disagree": 0}, "on_each_pair's_order": {"agree": 15, "disagree": 0}, "mean_difference": -0.628, "mean_absolute_difference_as_percent_of_the_mean_size": 14.7, "mean_absolute_difference_in_changes_between_members_as_percent_of_their_mean_size": 40.4}, "RPBE against r²SCAN+rVV10": {"on_each_member's_sign": {"agree": 6, "disagree": 0}, "on_each_pair's_order": {"agree": 14, "disagree": 1}, "mean_difference": 0.568, "mean_absolute_difference_as_percent_of_the_mean_size": 11.5, "mean_absolute_difference_in_changes_between_members_as_percent_of_their_mean_size": 33.6}}}, {"quantity": "barrier for exchange with a surface atom, in eV", "methods_and_checks": ["Plane-wave PAW in the DFT code. Sites and paths were searched on a learned potential that was corrected to each member's first method, and were converged in every semilocal one, while any hybrid's values are single points. In an exchange the adatom takes a surface atom's place, and that atom becomes the adatom. On flat faces, mostly of metals, r²SCAN+rVV10's barriers have a median error of 26% against 87 measurements, which misses our mark of 20%. No strained, capped, alloyed or partly covered metal was among them."], "members": [{"member": "Mo", "note": "In r²SCAN+rVV10 its slab has a lower, reconstructed top layer, from which any adsorption energy counts.", "r²SCAN+rVV10": 0.705, "PBEsol": 1.132}, {"member": "W", "note": "Its own record lists a doubt, and the adatom is only metastable on the surface. In r²SCAN+rVV10 its slab has a lower, reconstructed top layer, from which any adsorption energy counts.", "r²SCAN+rVV10": 0.635, "PBEsol": 0.85, "RPBE": 1.243}, {"member": "Ir", "note": "In r²SCAN+rVV10 its slab has a lower, reconstructed top layer, from which any adsorption energy counts.", "r²SCAN+rVV10": 0.696, "PBEsol": 0.881}], "agreement": {"margin": 0.02, "all methods": {"on_each_member's_sign": {"agree": 3, "disagree": 0}, "on_each_pair's_order": {"agree": 2, "disagree": 0, "too_close_to_tell": 1}}, "PBEsol against r²SCAN+rVV10": {"on_each_member's_sign": {"agree": 3, "disagree": 0}, "on_each_pair's_order": {"agree": 2, "disagree": 0, "too_close_to_tell": 1}, "mean_difference": 0.276, "mean_absolute_difference_as_percent_of_the_mean_size": 40.6, "mean_absolute_difference_in_changes_between_members_as_percent_of_their_mean_size": 345.7}}}]}